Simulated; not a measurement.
{"formula": "Cs6AuH3Br2", "space_group": "C2/m", "property": "Mössbauer parameters", "of": {"nucleus": "197Au"}, "method": {"name": "r²SCAN+rVV10", "program": "dft", "known_error": "Those of linear gold(I) were 11 to 38% too small, and those of square-planar gold(III) up to 1.9 mm/s off, most of all where the measured one is near zero."}, "notes": ["Spin–orbit coupling is left out, which can move the gradients at and beside Au. In our tests it moved some heavy elements' by next to nothing, and Bi's in Bi₂Se₃ by over half.", "The line was fitted to shifts from −1.47 to +2.45 mm/s, so one outside that range may be further off.", "The remaining notes are on the crystal's structure and ground state.", "In our tests on compounds of Rh, Ir, Pd, Pt or Au with oxygen or a halogen, the gap in r²SCAN+rVV10 was typically 30 to 50% narrower than HSE06's, which may itself be too wide."], "structure": {"cell": {"a": 20.899, "b": 4.741, "c": 9.623, "beta": 104.08}, "sites": [["Cs", "4i", 0.1586, 0, 0.6043], ["Cs", "4i", 0.1743, 0, 0.0625], ["Cs", "4i", 0.4918, 0, 0.2696], ["Au", "2a", 0, 0, 0], ["H", "2c", 0, 0, 0.5], ["H", "4i", 0.3328, 0, 0.1665], ["Br", "4i", 0.3336, 0, 0.6669]], "relaxed_in": "r²SCAN+rVV10", "starting_structure": "a calculated one from the Alexandria database"}, "values": {"sites": {"Au": {"isomer_shift_mm_per_s": null, "quadrupole_splitting_mm_per_s": 0.28, "Vzz_1e21_V_per_m2": 2.68, "asymmetry": 0.02, "Vzz_axis": "at 50° to its shortest bond (to Cs)"}}}, "ground_state": {"method": "r²SCAN+rVV10", "program": "dft", "energy_above_hull_meV_per_atom": 50, "magnetic_order": "none"}, "notes_on_the_results": {"notes": ["The parameters are for atoms at rest. Velocities are for the γ ray of 77.3 keV. The splitting has the sign of eQVzz, for the ground level's tabulated quadrupole moment Q of +547 mb (Stone, IAEA, INDC(NDS)-0833, 2021).", "At Au the isomer shift comes out as +8.96 mm/s.", "By Löwdin's projections in the DFT code, Au's d orbitals hold 9.82 electrons, and dxy + dx²−y² − (dxz + dyz)/2 − dz² is +0.01, with z along the axis of Vzz. These counts move charge from anions to cations, so they compare only between sites with like neighbours, and to about 0.03 electron. A positive imbalance makes Vzz more positive, but uneven p orbitals, which aren't counted, often outweigh it.", "The isomer shift is against a source in Pt, from the density at the nucleus by a straight line that is fitted to the measured shifts of 12 sites. It misses those by nearly a fifth of their range, so the shift isn't given as a value."]}, "run_times": {"this_property": ["r²SCAN+rVV10 single point with electric field gradients (12 atoms, 96 k-points): 52 s on 4 vCPUs (Intel Xeon).", "r²SCAN+rVV10 single point (12 atoms, 96 k-points): 23 s on 16 vCPUs (Intel Xeon).", "Together these used 9.6 vCPU-minutes."]}}